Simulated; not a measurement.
{"formula": "CsFe2GeI8", "space_group": "P1", "property": "magnetic ground state among collinear orders", "method": {"name": "r²SCAN+U+rVV10 (U = 2.5 eV on Fe)", "program": "dft", "known_error": "On oxides and halides with a U in our tests, it told rightly whether a magnet has a net moment or is an antiferromagnet in 158 of 184, missed measured ordered moments by 0.3 μB on average, and gave an order to 10 of 11 that really have none. Its competing phases and elements may have used any of our builds. Put on one zero, their energies agreed within 0.13 meV per atom in nine of ten, but about one magnetic run in fifty ended in another state."}, "notes": ["The moments are spins alone, and a site's is that within a sphere whose radius is about 0.4 of its atom's shortest bond.", "A label such as Fe1 counts that element's sites, in the structure's order.", "The values with spin–orbit coupling rest on a further run, with no atom moved and the spins started along c. All the others leave it out.", "In our tests on five chlorides and bromides, the gap in r²SCAN with a U was up to 1.5 eV too narrow.", "With a U, an order of the d orbitals can distort a crystal far more than it really does."], "caution": "Some of these results are doubtful; see the notes after them.", "values": {"magnetic_order": "antiferromagnetic", "kind_of_order_is_decided_in_this_method": true, "net_moment_μB_per_formula_unit": 0.0, "site_moments_μB": {"Fe1": [3.81, -3.81], "Fe2": [3.57, -3.57], "I2": [0.12, -0.12], "I4": [0.11, -0.11], "I5": [0.04, -0.04], "I3": [0.1, -0.1], "I8": [0.11, -0.11]}, "with_spin_orbit": {"sizes_of_spin_moments_μB": {"Fe": {"from": 3.56, "to": 3.79}}}, "without_it_on_the_same_k_points": {"sizes_of_spin_moments_μB": {"Fe": {"from": 3.57, "to": 3.81}}}, "list_of_orders": [{"order": "the ground state's order (spins opposed in none of the Fe1–Fe2 pairs at 5.53 Å, none at 6.21 Å, half at 6.57 Å, all of the Fe1–Fe1 pairs at 7.18 Å and none at 7.22 Å)", "energy_meV_per_magnetic_atom": -7.1}, {"order": "spins opposed in none of the Fe1–Fe2 pairs at 5.53 Å, all at 6.21 Å, half at 6.57 Å, all of the Fe1–Fe1 pairs at 7.18 Å and none at 7.22 Å", "energy_meV_per_magnetic_atom": -6.4}, {"order": "spins opposed in none of the Fe1–Fe2 pairs at 5.53 Å, none at 6.21 Å, half at 6.57 Å, none of the Fe1–Fe1 pairs at 7.18 Å and all at 7.22 Å", "energy_meV_per_magnetic_atom": -6.2}, {"order": "spins opposed in all of the Fe1–Fe2 pairs at 5.53 Å, none at 6.21 Å, all at 6.57 Å, none of the Fe1–Fe1 pairs at 7.18 Å and none at 7.22 Å", "energy_meV_per_magnetic_atom": -5.3}, {"order": "parallel spins", "energy_meV_per_magnetic_atom": 0}]}, "structure": {"cell": {"a": 7.172, "b": 7.21, "c": 10.664, "alpha": 81.57, "beta": 81.52, "gamma": 69.3}, "sites": [["Cs", "1a", 0, 0, 0], ["Fe", "1a", 0.3899, 0.4259, 0.2878], ["Fe", "1a", 0.5999, 0.6421, 0.7105], ["Ge", "1a", 0.9824, 0.0122, 0.5167], ["I", "1a", 0.1984, 0.7257, 0.7045], ["I", "1a", 0.2482, 0.2806, 0.4956], ["I", "1a", 0.2839, 0.8078, 0.2944], ["I", "1a", 0.2992, 0.3548, 0.0816], ["I", "1a", 0.6358, 0.7311, 0.9305], ["I", "1a", 0.7055, 0.2424, 0.7105], ["I", "1a", 0.7439, 0.7833, 0.4884], ["I", "1a", 0.774, 0.3146, 0.2856]], "relaxed_in": "r²SCAN+U+rVV10 (U = 2.5 eV on Fe)", "starting_structure": "a calculated one from the Alexandria database"}, "ground_state": {"method": "r²SCAN+U+rVV10", "program": "dft", "energy_above_hull_meV_per_atom": 101}, "notes_on_the_results": {"notes": ["By their coarse meshes of k-points, the list's energies can be several meV off.", "The crystal's relaxation began in space group C2/m with 12 atoms in the primitive cell, and didn't keep that symmetry.", "Spins are parallel out to 6.22 Å, and opposed in half of the Fe1–Fe2 pairs at 6.56 Å and in all of the Fe1–Fe1 pairs at 7.17 Å. The spins form alternating (1 −2 0) layers, 2.7 Å apart.", "This is the lowest state found from 17 collinear starts. The list's distances and energies, per Fe, are from rougher runs with fewer k-points, on the structure relaxed from parallel spins. With the two compared states relaxed and with the full k-points, this state lies 7.1 meV per Fe below parallel spins. The list leaves out further states, from −5.3 up.", "The electrons with a U may settle in several states, and this is the lowest that a search found in this cell. The orbitals with a U have less symmetry than the starting structure, and the atoms were free to follow. A run that starts from free atoms' orbitals, with high parallel spins, ends instead in a metal. That lies 8 meV per atom above the lowest state that a search of the orbitals finds, with both on a starting guess that a learned potential had relaxed and DFT hadn't."]}}